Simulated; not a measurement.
{"what": "the O 1s and Si 2p XPS lines at a defect", "defect": "a dangling bond on Si, backed by three Si (a model of the Pb1 centre)", "passivant": "OH", "place": "0.7 Å into the Si from interface 2, Si(001) under SiO₂", "stack": "SiO₂ on Si(001)", "series": ["XPS lines: one dangling bond's passivants (at H136, a dangling bond on Si, backed by three Si (a model of the Pb1 centre)) in a stack of SiO₂ on Si(001), by the passivant", "XPS lines: OH on the dangling bonds in a stack of SiO₂ on Si(001)"], "model": "The clean cell has 258 atoms and is 12.2 × 12.2 Å in the plane. It repeats 18 Å of Si and 12 Å of amorphous SiO₂, with no vacuum. In the plane the Si has r²SCAN's lattice constant (a = 5.444 Å). The film is one small, fully bonded network of about 2.3 g/cm³, which stands in for the glass. The channel's atoms with one, two and three bonds to O number 2, 6 and 2 at interface 1, and 4, 5 and 2 at interface 2. The cell is one of 48 networks that were annealed by switching bonds under a model of springs, with six H atoms on chosen sorts of site. The learned potential PET-MAD relaxed the lowest, and r²SCAN chose among eight for a low energy, a clean gap, a small field in the channel and a usual density. The cell was aged until 47 anneals and pushes with PET-MAD proposed nothing that r²SCAN put 0.01 eV lower. r²SCAN then relaxed its atoms and its period. A real interface has many local structures, and this is only one.", "method": "XPS binding energies by ΔSCF in VASP 6.6.1, with plane waves to 420 eV and PAW potentials, in the screened hybrid HSE06, the meta-GGA r²SCAN and the GGA PBEsol, each self-consistent. A binding energy is the total energy with one core electron taken from one atom, less the ground state's, with the atoms held. The valence electrons relax about the hole. The hole is spherical and has no spin, and the other core electrons are frozen, so there are no multiplets, spin–orbit splittings, satellites or widths. The structures were relaxed beforehand in our DFT code's HSE06. The runs have the one k-point (¼, ¼, ¼). The electron leaves the cell, and the hole's periodic images are removed by this study's own solution of Komsa and Pasquarello's model, with the layers' calculated optical permittivities. That leaves a lone hole at its nearest interface, with the thick layer on each side going on for ever, and with any layer of under 8.5 Å between them as it is. No layer has free carriers. The defect has the lowest form that a search found near its site, from starts that were built by rule or proposed by learned potentials. It's named as it was built, and its bonds show what it became. Only a few of the added and near atoms have a hole. Most near ones were picked for a bond to an added atom or for the largest change of their potential in our DFT code, so they aren't typical. Each charge has the spin that a search for lower electronic states found in our DFT code, and keeps it with the hole. Of the charges that stayed at the defect, those given are up to three that HSE06 has lowest as the Fermi level crosses the gap of Si, with the one at its top, and the neutral one of a bare O vacancy. None under −4 was tried, and those over +4 only for some impurities and added protons. The defect's own images are removed by that model too, with static permittivities, and its cell is lined up with the clean stack at the far atoms. The PAW files are H, O and Si_GW. VASP's warning from BRMIX comes once, as a charged cell's run starts from neutral atoms' densities, and is harmless there. Where mixing didn't settle, a run went on by direct minimisation, and any error from FEXCP is that first try's.", "known_errors": "Against measurements, this study's HSE06 values (r²SCAN's at metals) were off on average by 0.32 eV (28.4%) in 55 shifts of atoms at interfaces or defects (with the right sign in 50 of the 51 of 0.3 eV or more), 0.33 eV (12.1%) in 16 shifts between layers (with the right sign in 16 of the 16 of 0.3 eV or more) and 0.42 eV (42% of a typical shift of 1 eV) in 38 lines counted from another element's or from a metal's Fermi level. Our marks are 25% with nine right signs in ten for each of the first two groups, and 0.5 eV for the third. By those, the first misses. Without GeO₂'s values, whose miss led us to change Ge's PAW file, the first group was 0.29 eV (26.6%) off, and the first misses. 49 more measured values have no calculated one. A measured peak's assignment to a bonding is itself often inferred, and some were measured on another shell, as Ga's and Ge's 3d. Of the shifts in the first two groups, O's 12 were 0.50 eV (32.1%) off; Si's 36 were 0.20 eV (10.8%) off. As a test of the frozen core, HSE06's shifts between gas molecules were set against all-electron ΔSCF in PySCF: O 1s was, on average over 15 shifts, 0.02 eV (1%) off; Si 2p was, on average over 5 shifts, 0.26 eV (12%) too large. In r²SCAN, a cell of twice the area moved six shifts in three clean stacks by up to 0.04 eV (4% of a shift of 1 eV), and a 4 × 4 mesh of k-points by up to 0.01. A shift between two layers includes this model's interface dipole. Its error can only be judged from the band offsets, which have the functional's own error too. In our DFT code's HSE06 its barrier for holes from Si into amorphous SiO₂, as a mean over its interfaces, is 0.74 eV (17%) under the median of 4 laboratories' measurements. Over this study's defects the size checks average 0.02, 0.03 and 0.07 eV at charges 0, ±1 and ±2 (about 9, 3 and 6% of the initial-state changes), though far-reaching forms have none. At ±3 and ±4, where few have one, the correction for the defect's images averages 0.4 eV (25%). No higher charge has one, so those are the least sure. ", "conventions": "A shift is positive where the binding energy is higher, and counts from a layer's mean line in the clean stack: O 1s from that of the amorphous SiO₂ and Si 2p from that of the Si. A mean line is that of the layer's regular inner atoms, with their mean initial state and the mean screening of up to three of them. A shift's initial-state part is that of the core's Kohn–Sham level in the ground state, and its final-state part is the rest, which comes from how the hole is screened. Each binding energy is calculated as a difference from the same line in a gas, and put on an absolute scale by the measured O 1s at 539.9 eV in H₂O (as given in Huang, J. Chem. Theory Comput., 20, 7990, 2024) and Si 2p at 107.3 eV in SiH₄ (as given in Ozaki, arXiv:1607.05544, 2016). A shift uses no measured value. The valence edge of Si is its bulk's, at the layer's middle in the clean stack, in each functional's own bands, and a crystal's includes spin–orbit coupling. Its distance from this cell's last filled level is our DFT code's, with r²SCAN's for PBEsol. A measurement from the Fermi level is higher by that level's height over the edge. An IAO charge is an atom's charge in our DFT code's intrinsic atomic orbitals, in HSE06, without the hole. Atoms keep their numbers in the clean stack. A depth counts from the plane that divides two layers, which an interface's own atoms can lie on either side of. Both interfaces are Si(001) under SiO₂. Added atoms follow the last. A change is an atom's binding energy with the defect, less its own in the clean stack. Places in Å count from the defect's centre, with z across the layers.", "mean_lines_of_the_clean_stack": [{"line": "Si 2p", "layer": "Si", "inner_atoms": 90, "of_which_a_hole_counts_in_the_mean": 1, "shift_eV": "the zero", "Si 2p binding energy from the valence edge of Si, eV": {"HSE06": 99.15, "r²SCAN": 99.29, "PBEsol": 99.62}, "standard_deviation_of_their_initial_state_shifts_in_PBEsol_eV": 0.07, "slope_of_the_layer's_initial_state_shifts_along_z_in_PBEsol_eV_per_nm": 0.03, "part of the line that is screening by the other layers, in the continuum model, eV": 0.02}, {"line": "Si 2p", "layer": "amorphous SiO₂", "inner_atoms": 23, "of_which_a_hole_counts_in_the_mean": 3, "shift_eV": {"HSE06": 4.09, "r²SCAN": 4.21, "PBEsol": 3.82}, "Si 2p binding energy from the valence edge of Si, eV": {"HSE06": 103.24, "r²SCAN": 103.5, "PBEsol": 103.43}, "standard_deviation_of_their_initial_state_shifts_in_PBEsol_eV": 0.13, "slope_of_the_layer's_initial_state_shifts_along_z_in_PBEsol_eV_per_nm": 0.11, "part of the line that is screening by the other layers, in the continuum model, eV": -0.22}, {"line": "O 1s", "layer": "amorphous SiO₂", "inner_atoms": 42, "of_which_a_hole_counts_in_the_mean": 3, "shift_eV": "the zero", "O 1s binding energy from the valence edge of Si, eV": {"HSE06": 532.3, "r²SCAN": 532.63, "PBEsol": 532.79}, "standard_deviation_of_their_initial_state_shifts_in_PBEsol_eV": 0.1, "slope_of_the_layer's_initial_state_shifts_along_z_in_PBEsol_eV_per_nm": 0.11, "part of the line that is screening by the other layers, in the continuum model, eV": -0.22}], "the_same_atoms_in_the_clean_stack": [{"atom": "Si7", "place": "0.7 Å into the Si from interface 2", "bonds_angstrom": {"H136": 1.486, "Si17": 2.349, "Si16": 2.367, "Si8": 2.403}, "iao_charge": -0.01, "Si 2p shift, eV": {"HSE06": 0.21, "r²SCAN": 0.23, "PBEsol": 0.16}, "parts_of_PBEsol's_shift_eV": {"initial_state": -0.18, "final_state": 0.34}}, {"atom": "O191", "place": "3.0 Å into the amorphous SiO₂ from interface 2", "bonds_angstrom": {"Si160": 1.616, "Si170": 1.62}, "bond_angles_degrees": [127], "iao_charge": -0.93, "O 1s shift, eV": {"HSE06": -0.24, "r²SCAN": -0.26, "PBEsol": -0.24}, "parts_of_PBEsol's_shift_eV": {"initial_state": -0.02, "final_state": -0.22}}], "with_the_defect": [{"charge": "0", "net_spin_moment_mu_B": 0, "Fermi levels at which our DFT code's HSE06 has it lowest of the charges that stayed at the defect, in eV over the valence edge of Si where that layer comes nearest, in a gap of 1.13 eV": [0.0, 1.13], "place": "0.5 Å into the amorphous SiO₂ from interface 2", "new_bonds_angstrom": {"Si7–O259": 1.64, "O259–H260": 0.96}, "atoms_with_a_hole": [{"atom": "O259", "which": "added", "place": "0.6 Å into the amorphous SiO₂ from interface 2", "bonds_angstrom": {"H260": 0.963, "Si7": 1.643}, "bond_angles_degrees": [119], "iao_charge": -0.83, "O 1s shift, eV": {"HSE06": -1.14, "r²SCAN": -1.15, "PBEsol": -1.19}, "parts_of_PBEsol's_shift_eV": {"initial_state": -0.33, "final_state": -0.86}}, {"atom": "Si7", "which": "bonded to the added O", "place": "0.7 Å into the Si from interface 2", "bonds_angstrom": {"O259": 1.643, "Si17": 2.343, "Si16": 2.378, "Si8": 2.427}, "iao_charge": 0.49, "Si 2p shift, eV": {"HSE06": 0.85, "r²SCAN": 0.86, "PBEsol": 0.74}, "parts_of_PBEsol's_shift_eV": {"initial_state": 0.3, "final_state": 0.44}, "change_eV": {"HSE06": 0.63, "r²SCAN": 0.62, "PBEsol": 0.58}, "parts_of_PBEsol's_change_eV": {"initial_state": 0.48, "final_state": 0.1}}, {"atom": "O191", "which": "2.7 Å from the defect's centre", "place": "2.9 Å into the amorphous SiO₂ from interface 2", "bonds_angstrom": {"Si160": 1.63, "Si170": 1.632}, "bond_angles_degrees": [127], "iao_charge": -0.92, "O 1s shift, eV": {"HSE06": 0.05, "r²SCAN": 0.04, "PBEsol": 0.05}, "parts_of_PBEsol's_shift_eV": {"initial_state": 0.36, "final_state": -0.31}, "change_eV": {"HSE06": 0.29, "r²SCAN": 0.29, "PBEsol": 0.3}, "parts_of_PBEsol's_change_eV": {"initial_state": 0.38, "final_state": -0.08}}], "near_atoms_angstrom": {"O259": [-0.46, -0.01, -0.14], "H260": [-0.08, -0.11, -1.02], "Si7": [0.54, 0.12, 1.16], "O191": [1.23, 0.13, -2.43], "Si8": [2.82, 0.78, 0.64], "Si17": [-0.42, 1.78, 2.49], "Si16": [0.65, -1.88, 2.45], "O209": [1.93, -2.16, -1.28], "O205": [1.07, 2.6, -1.56], "O215": [-1.43, -1.62, -2.44], "Si160": [2.07, 1.49, -2.11], "O235": [3.11, 1.13, -0.93], "Si170": [1.85, -1.36, -2.68], "O204": [-3.28, -1.26, -0.48], "Si143": [-2.93, -1.14, -2.05], "O240": [-2.94, 0.39, -2.58], "O135": [3.87, -0.38, 1.02], "O134": [3.33, 2.01, 1.54], "O229": [0.82, -2.1, -3.69], "Si163": [-0.81, -2.11, -3.86], "Si27": [2.49, -1.38, 3.85]}, "PBEsol's initial-state changes of the near atoms' lines, with no hole, eV": {"Si7 2p": 0.48, "O191 1s": 0.38, "Si8 2p": -0.02, "Si17 2p": -0.13, "Si16 2p": -0.1, "O209 1s": 0.1, "O205 1s": 0.07, "O215 1s": 0.08, "Si160 2p": 0.17, "O235 1s": 0.08, "Si170 2p": 0.18, "O204 1s": -0.08, "Si143 2p": 0.03, "O240 1s": 0.0, "O135 1s": -0.01, "O134 1s": 0.01, "O229 1s": 0.13, "Si163 2p": 0.07, "Si27 2p": 0.0}}], "agreement_of_the_functionals_on_the_changes": {"margin": 0.1, "all methods": {"on_each_atom's_sign": {"agree": 2, "disagree": 0}, "on_each_pair's_order": {"agree": 1, "disagree": 0}}, "r²SCAN against HSE06": {"on_each_atom's_sign": {"agree": 2, "disagree": 0}, "on_each_pair's_order": {"agree": 1, "disagree": 0}, "mean_difference": -0.005, "mean_absolute_difference_as_percent_of_the_mean_size": 1.1, "mean_absolute_difference_in_changes_between_atoms_as_percent_of_their_mean_size": 2.9}, "PBEsol against HSE06": {"on_each_atom's_sign": {"agree": 2, "disagree": 0}, "on_each_pair's_order": {"agree": 1, "disagree": 0}, "mean_difference": -0.02, "mean_absolute_difference_as_percent_of_the_mean_size": 6.5, "mean_absolute_difference_in_changes_between_atoms_as_percent_of_their_mean_size": 17.6}}, "median minutes for one hole on 32 CPUs, with each functional starting from the last one's orbitals": {"PBEsol": 4.7, "r²SCAN": 6.0, "HSE06": 21.1}, "run_times": ["single points of the ground state in VASP, in PBEsol, then r²SCAN, then HSE06, 2 runs (258 to 259 atoms): 2,171 to 2,225 s each on 32 vCPUs (Intel Xeon).", "single points with a core hole in VASP, in PBEsol, then r²SCAN, then HSE06, 12 runs (258 to 259 atoms): 1,548 to 2,900 s each on 32 vCPUs (AMD EPYC, Intel Xeon)."]}